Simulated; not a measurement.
{"formula": "Cu2NpI6", "space_group": "C2/m", "property": "magnetic ground state among collinear orders", "method": {"name": "r²SCAN+U+rVV10 (U = 3 eV on Cu)", "program": "dft", "known_error": "It can choose the wrong order, or give one to a crystal that really has none, and on three antiferromagnets of divalent Cu in our tests, r²SCAN with a U made the strongest coupling 1.3 to 1.9 times the measured one."}, "notes": ["The moments are spins alone, and a site's is that within a sphere whose radius is about 0.4 of its atom's shortest bond.", "A label such as I1 counts that element's sites, in the structure's order.", "The values with spin–orbit coupling rest on a further run, with no atom moved and the spins started along c. All the others leave it out. A small change in an actinide's spin doesn't show that the coupling matters little.", "The polarisation is averaged over about 0.1 eV.", "A partly filled 5f shell has several states in r²SCAN, and a calculation can end in one that is up to 0.1 eV per atom above the lowest, with another gap and another ranking of the magnetic orders.", "The moments on neptunium are the spins alone, without the orbital moment, which opposes the spin and is usually as large or larger. The real moments on neptunium, and their order, may be quite different, or they may vanish."], "caution": "Some of these results are doubtful; see the notes after them.", "values": {"magnetic_order": "ferromagnetic", "kind_of_order_is_decided_in_this_method": false, "net_moment_μB_per_formula_unit": 3.03, "magnetisation_T": 0.1, "site_moments_μB": {"Cu": -0.08, "Np": 3.49, "I1": -0.07, "I2": -0.07, "I3": -0.05}, "spin_polarisation_at_fermi_level_percent": 71, "with_spin_orbit": {"sizes_of_spin_moments_μB": {"Np": 3.31}, "net_spin_moment_μB_per_formula_unit": 3.16}, "without_it_on_the_same_k_points": {"sizes_of_spin_moments_μB": {"Np": 3.49}, "net_spin_moment_μB_per_formula_unit": 3.2}, "list_of_orders": [{"order": "spins opposed in all of the Np–Np pairs at 4.25 Å, half at 8.28 Å and none at 10.11 Å", "energy_meV_per_magnetic_atom": -1.7}, {"order": "spins opposed in all of the Np–Np pairs at 4.25 Å, half at 8.28 Å and all at 10.11 Å", "energy_meV_per_magnetic_atom": -0.9}, {"order": "spins opposed in none of the Np–Np pairs at 4.25 Å, none at 8.28 Å and all at 10.11 Å", "energy_meV_per_magnetic_atom": -0.5}, {"order": "spins opposed in none of the Np–Np pairs at 4.25 Å, all at 8.28 Å and all at 10.11 Å", "energy_meV_per_magnetic_atom": -0.4}, {"order": "parallel spins", "energy_meV_per_magnetic_atom": 0}]}, "structure": {"cell": {"a": 16.005, "b": 4.246, "c": 10.115, "beta": 101.42}, "sites": [["Cu", "4i", 0.2192, 0, 0.4114], ["Np", "2a", 0, 0, 0], ["I", "4i", 0.0543, 0, 0.3], ["I", "4i", 0.2075, 0, 0.6644], ["I", "4i", 0.3655, 0, 0.0249]], "relaxed_in": "r²SCAN+U+rVV10 (U = 3 eV on Cu)", "starting_structure": "a calculated one from the Alexandria database"}, "ground_state": {"method": "r²SCAN+U+rVV10", "program": "dft", "energy_above_hull_meV_per_atom": 65}, "notes_on_the_results": {"notes": ["By their coarse meshes of k-points, the list's energies can be several meV off.", "The magnetic order is undecided, since the lowest states are too close to rank with confidence. One of them has opposed spins and no net moment, and the values are for another.", "No state is clearly lower than this one, of those found from 14 collinear starts. The list's distances and energies, per Np, are from rougher runs with fewer k-points, on the structure relaxed from parallel spins. With the two compared states relaxed and with the full k-points, the best other state lies 0.7 meV per Np lower. That is so slight that parallel spins are shown by convention. The list leaves out further states, from +1.8 up.", "The minority spin has a gap of 1.88 eV, with the Fermi level within 0.05 eV of its lower edge. r²SCAN puts the filled 5f levels of neptunium too high and the empty ones too low, which can close a gap, and then makes its magnetic order and spin polarisation unreliable.", "The crystal comes out as a metal with its U, which suits insulators: a U favours moments, and an order of charges or orbitals that would open a gap can be missed."]}}